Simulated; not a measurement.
{"formula": "CeAu3Al7", "space_group": "R-3c", "property": "optical response and colour of a metal", "method": {"name": "r²SCAN", "program": "dft", "known_error": "In our tests on 21 metals, its reflectance near 633 nm missed the measured one by 4 percentage points in the median, but by 19 to 28 in copper, TiN and AuAl₂, and in an earlier test by 38 in VN."}, "notes": ["The spectrum is that of independent particles, without local fields or spin–orbit coupling. The free electrons' damping isn't calculated, but taken as 0.1 eV. The transitions between bands are smeared by 0.1 eV, and their lifetimes, which would smooth peaks and dips, are left out.", "A reflectance is a flat surface's at normal incidence, and the colour is that of its mirror reflection in daylight. They and ε are means over polarisations. The film is free-standing and has that mean ε, and the sunlight is AM1.5G. The sphere is far smaller than the wavelength, and a value for a range is a mean over photon energy. The dip is the lowest clear local minimum from 390 to 750 nm, and its place is only rough.", "r²SCAN puts the filled d bands of Au too high, so any transitions from them begin too low, in a true metal by some tenths of an eV. These are the figures of the magnetic order that is given, and can change much with that order. The plasma energy and colour can be far off if the moments are false. Correlation, which makes the electrons of a narrow f band heavier, is left out, so the real plasma energies are probably lower. r²SCAN misplaces the f levels of Ce, so the transitions from or to them are unreliable.", "The lowest plasmon is taken as the first energy at which ε₁ rises through zero with an ε₂ under 2, or under 5 if that zero is sharp. The strongest peak of energy loss can lie far higher. Over 8 eV ε₁ often grazes zero, so the plasmon can be many eV wide, and another zero could have counted. Its energy hasn't been tested against measurement.", "The remaining notes are on the crystal's structure and ground state.", "r²SCAN leaves the 4f electron of trivalent Ce at the Fermi level, which can make an insulator a metal. A partly filled 4f shell has several states in r²SCAN, and a calculation can end in one that is up to 0.1 eV per atom above the lowest.", "r²SCAN can give a metal moments that are too large, or that the real one lacks, and can choose the wrong order."], "caution": "The crystal's structure or ground state is in some doubt; see the notes after the results.", "values": {"unscreened_plasma_energy_of_free_electrons_eV": 3.05, "least_unscreened_plasma_energy_over_polarisations_eV": 1.78, "polarisation_of_plasmon_and_onset": "across c", "lowest_plasmon_eV": 15.01, "interband_onset_eV": null, "reflectance_percent": {"450 nm": 56, "550 nm": 57, "633 nm": 59, "650 nm": 58}, "permittivity_at_633_nm": {"ε1": 4.5, "ε2": 31}, "dip_in_reflectance": {"wavelength_nm": 420, "reflectance_percent": 54}, "interband_ε2": {"0.5 eV": 24, "0.75 eV": 23, "1 eV": 29, "1.25 eV": 35, "1.5 eV": 30, "2 eV": 30, "3 eV": 20, "5 eV": 7.1}, "colour_CIELAB": {"L*": 80, "a*": 0, "b*": 1, "C*": 1}, "sunlight_absorbed_by_an_opaque_piece_percent": 43, "daylight_through_a_10_nm_film_percent": 16, "width_of_hyperbolic_range_eV": 0.0, "absorption_of_a_small_sphere_in_water_um2_per_um3": {"400 to 700 nm": 11, "700 to 1350 nm": 3.4}, "mean_interband_ε2_from_800_to_2500_nm": 29}, "structure": {"cell": {"a": 8.12, "c": 21.135}, "sites": [["Ce", "6b", 0, 0, 0], ["Au", "18e", 0.3215, 0, 0.25], ["Al", "6a", 0, 0, 0.25], ["Al", "36f", 0.0102, 0.2042, 0.1371]], "relaxed_in": "r²SCAN", "starting_structure": "a measured one from the Crystallography Open Database"}, "ground_state": {"method": "r²SCAN", "program": "dft", "energy_above_hull_meV_per_atom": 20, "magnetic_order": "antiferromagnetic", "kind_of_order_is_decided_in_this_method": false}, "notes_on_the_results": {"notes": ["The free electrons' plasma energy is 3.05 eV (3.5 across c and 1.8 along c). The plasmon is given for light polarised across c, where the crystal conducts best. That polarisation's ε₁ first rises through zero at 0.65 eV, but with an ε₂ of 28 that is too damped to count as a plasmon. The lowest zero that is sharp, or has little loss, is the plasmon at 15.01 eV.", "Up to 8 eV, the mean ε₂ of the transitions between bands has a local peak of 35 at 1.3 eV. For light polarised across c, the ε₂ of the transitions between bands is already over 1 at 0.3 eV, the lowest energy that is looked at, so no onset is given. A clear window, in which it stays under 1 just above the plasmon, is looked for only where the plasmon lies under 5 eV.", "At 633 nm, depending on the polarisation, it reflects 61% across c and 55% along c, a contrast of 6 points.", "The absorption of a small sphere of it in water has no strong, clear peak between 0.5 and 5 eV, but rises to 62 μm² per μm³ by 5 eV. The sphere's plasmon needs ε₁ near −3.5 and a small ε₂.", "From 2.00 eV to 3.13 eV, ε₁ is negative for one polarisation and positive for another, and that is the widest of several such stretches. But to count as hyperbolic it has to be larger in size than ε₂ in both, and no such range is 0.05 eV wide. Within that stretch it comes nearest at 2.72 eV, where ε is −4.9 + 19i across c and 6.5 + 24i along c.", "The remaining notes are on the crystal's structure and ground state.", "The magnetic order is undecided, since the states that were compared may fill their orbitals differently."]}, "run_times": {"this_property": ["r²SCAN single point with independent-particle optics, with its SCF unconverged (44 atoms, 108 k-points, 281 empty bands, spin-polarised): 20 min on 16 vCPUs (AMD EPYC).", "r²SCAN single point with independent-particle optics (44 atoms, 108 k-points, 281 empty bands, k·p interpolation between the k-points, spin-polarised): 10 h on 32 vCPUs (AMD EPYC).", "Together these used 331 vCPU-hours."]}}